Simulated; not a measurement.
{"formula": "Sr6BiAl(BO3)6", "space_group": "R-3", "property": "relaxed structure and formation energy", "method": {"name": "r²SCAN", "program": "our DFT code", "known_error": "On oxides and halides in our tests, it missed measured formation enthalpies by 0.07 eV per atom and volumes by 1% on average. Its competing phases and elements may have used any of our builds. Put on one zero, their energies agreed within 0.13 meV per atom in nine of ten, but about one magnetic run in fifty ended in another state."}, "notes": ["A learned potential took the relaxation's first steps, and DFT finished it. No distortion of lower symmetry was looked for, except any that an order of spins or orbitals brings, so the crystal may be unstable against one.", "The values with spin–orbit coupling rest on a further run, with no atom moved. All the others leave it out. In our tests on six compounds, our DFT code and VASP differed by 0.01 eV per atom on average in the coupling's effect on the formation energy.", "The hull is built from a list of measured and predicted phases of these elements, in the same method. Most of those were relaxed by a learned potential and then loosely by DFT, which in a few left the potential's cell as it was.", "Without spin–orbit coupling, which lowers free atoms of Tl, Pb, Bi and Po, the cohesive energy is too high.", "A label such as O1 counts that element's sites, in the structure's order.", "Our list of phases has no other structure of this formula, so none was compared.", "With spin–orbit coupling a gap in r²SCAN is usually too narrow, so it needn't be nearer the real one than the gap without."], "structure": {"cell": {"a": 12.234, "c": 9.146}, "sites": [["Sr", "18f", 0.0419, 0.472, 0.3039], ["Bi", "3a", 0, 0, 0], ["Al", "3b", 0, 0, 0.5], ["B", "18f", 0.0572, 0.1914, 0.2471], ["O", "18f", 0.0073, 0.2619, 0.1965], ["O", "18f", 0.0322, 0.866, 0.1572], ["O", "18f", 0.0386, 0.1485, 0.3896]], "relaxed_in": "r²SCAN", "before_relaxation": {"source": "a calculated one from the Materials Cloud three-dimensional crystals database, as copied in the data set Massive Atomic Diversity", "space_group": "R-3", "cell": {"a": 12.162, "c": 9.131}, "sites": [["Sr", "18f", 0.0417, 0.4715, 0.3038], ["Bi", "3a", 0, 0, 0], ["Al", "3b", 0, 0, 0.5], ["B", "18f", 0.0568, 0.1916, 0.2465], ["O", "18f", 0.0067, 0.2627, 0.1946], ["O", "18f", 0.0311, 0.8651, 0.1573], ["O", "18f", 0.0382, 0.1495, 0.3902]]}}, "values": {"formation_energy_eV_per_atom": -2.93, "energy_above_hull_meV_per_atom": 0, "cohesive_energy_eV_per_atom": 6.21, "band_gap_eV": 4.77, "gap_is_direct": false, "least_direct_gap_eV": 4.8, "density_g_per_cm3": 4.68, "volume_Å3_per_atom": 12.35, "magnetic_order": "none", "formation_energy_with_spin_orbit_eV_per_atom": -2.913, "band_gap_with_spin_orbit_eV": 3.72, "least_direct_gap_with_spin_orbit_eV": 3.78, "dimensions_of_bonding": 3, "is_polar": false, "nearest_neighbours_Å": {"B–O": 1.36, "Al–O": 1.92, "Bi–O": 2.36, "Sr–O": 2.5}, "neighbours": {"Sr": "9 O at 2.50 to 2.87 Å", "Bi": "6 O at 2.36 Å [BiO₆ octahedron, angles 87 to 93°]", "Al": "6 O at 1.92 Å [AlO₆ octahedron, angles 85 to 95°]", "B": "3 O (1 at 1.36, 1 at 1.38 and 1 at 1.39 Å)", "O1": "1 B at 1.36 Å and 4 Sr at 2.58 to 2.87 Å", "O2": "1 B at 1.39 Å, 1 Bi at 2.36 Å and 2 Sr at 2.50 and 2.59 Å", "O3": "1 B at 1.38 Å, 1 Al at 1.92 Å (B–O–Al 141°) and 3 Sr (1 at 2.61, 1 at 2.73 and 1 at 2.86 Å)"}, "shortest_distances_of_other_pairs_Å": {"Sr–B": 2.9, "Sr–Al": 3.39, "Sr–Sr": 3.89}, "lowest_mixture_of_other_formulas": [{"formula": "Sr3(BO3)2", "space_group": "R-3c", "share_of_atoms": 0.473, "formation_energy_eV_per_atom": -3.097, "structure_is_from": "the Materials Project"}, {"formula": "SrB2O4", "space_group": "P2_1/c", "share_of_atoms": 0.301, "formation_energy_eV_per_atom": -2.923, "structure_is_by_analogy": true}, {"formula": "Bi2Al4O9", "space_group": "Pbam", "share_of_atoms": 0.117, "formation_energy_eV_per_atom": -2.661, "structure_is_from": "the Materials Project"}, {"formula": "SrBiO(BO3)", "space_group": "P2_1/c", "share_of_atoms": 0.109, "formation_energy_eV_per_atom": -2.411, "structure_is_by_analogy": true}], "energy_above_that_mixture_meV_per_atom": -11}, "notes_on_the_results": {"notes": ["Through its 9 O, Sr shares faces with 2 Sr and 1 Al, edges with 5 Sr and 3 B, and corners with 4 Sr, 2 Bi and 3 B. Through its 6 O, Bi shares corners with 12 Sr and 6 B. Through its 6 O, Al shares faces with 6 Sr, and corners with 6 B. Through its 3 O, B shares edges with 3 Sr, and corners with 3 Sr, 1 Bi and 1 Al.", "The formation energy is relative to fcc Sr (ferromagnetic in r²SCAN, unlike the real metal; the moments lower that metal by about 8 meV per Sr atom), rhombohedral Bi, fcc Al, α-rhombohedral B and O₂ molecules.", "The SrB₂O₄ in the mixture lies 7 meV per atom below a measured form, which is in space group Pbcn (COD 2004652).", "No moments survive from a start with parallel spins.", "The band gap is indirect, from a point near k = (0, 1, 0.05) to the zone-boundary point k = (0.5, 0, 0.5). The least direct gap lies at the zone-boundary point k = (0.5, 0.5, 0). Here k is in the reciprocal axes of the conventional cell.", "Without spin–orbit coupling, a wide gap in r²SCAN of an oxide of Bi is typically within about 10% of the measured edge of absorption."]}, "run_times": {"relaxation_and_ground_state": ["The learned potential PET-MAD, first guess at the structure, which DFT may not use (32 atoms): 12 s on 4 vCPUs (AMD EPYC).", "Our DFT code, r²SCAN single point, 2 runs (32 atoms): 10 s (3×3×3 k-mesh, spin-polarised) and 10 s (100 k-points) on 16 vCPUs (AMD EPYC).", "Our DFT code, r²SCAN single point (32 atoms, 3×3×3 k-mesh): 11 s on 4 vCPUs (AMD EPYC).", "Our DFT code, r²SCAN relaxation (32 atoms, 3×3×3 k-mesh, 5 steps): 9 s on 16 vCPUs (AMD EPYC).", "Our DFT code, r²SCAN single point with band energies, 2 runs (32 atoms, 3×3×3 k-mesh): 10 s (bands at 52 k-points) and 12 s (bands at 63 k-points) on 16 vCPUs (AMD EPYC).", "Our DFT code, r²SCAN+SOC single point with band energies, 2 runs (32 atoms, 3×3×3 k-mesh): 16 s (with a search for the band edges over many further k-points) and 18 s (bands at 10 k-points) on 16 vCPUs (AMD EPYC).", "Together these used 24 vCPU-minutes."]}}